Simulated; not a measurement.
{"formula": "LaVI5O16", "space_group": "P2_1/c", "property": "a calculation that gave no result", "of": "the gap in a hybrid made for molecules, with unscreened exchange at long range", "method": {"name": "a long-range corrected hybrid, starting from the crystal as relaxed in r²SCAN", "program": "dft", "settings": {"hybrid": "CAM-B3LYP"}, "in_general": "CAM-B3LYP (Yanai et al., 2004) and LC-ωPBE (Vydrov and Scuseria, 2006) lack a crystal's screening. Spin–orbit coupling and zero-point motion are left out. Allowing for those, in our tests CAM-B3LYP's gaps were 1 to 3 eV too wide in semiconductors and main-group oxides, and LC-ωPBE's 4 to 5, reaching 5 and 7 with partly filled d shells. CAM-B3LYP was within about 1 eV in alkali halides and alkaline-earth fluorides. The DFT code gives the levels and the moments. Our own scripts find the band edges, taking levels between the k-mesh's points from a like hybrid of shorter range."}, "notes": ["Its times may leave out other runs that it had begun."], "structure": {"cell": {"a": 7.521, "b": 18.117, "c": 12.679, "beta": 124.25}, "sites": [["La", "4e", 0.0128, 0.2343, 0.2591], ["V", "4e", 0.4965, 0.5009, 0.7688], ["I", "4e", 0.0238, 0.5052, 0.2424], ["I", "4e", 0.1272, 0.6296, 0.5519], ["I", "4e", 0.3176, 0.3254, 0.1004], ["I", "4e", 0.345, 0.6634, 0.0675], ["I", "4e", 0.4631, 0.1235, 0.065], ["O", "4e", 0.0004, 0.0945, 0.2038], ["O", "4e", 0.0511, 0.1763, 0.4525], ["O", "4e", 0.1004, 0.0511, 0.8786], ["O", "4e", 0.1752, 0.6598, 0.8957], ["O", "4e", 0.2044, 0.6977, 0.4786], ["O", "4e", 0.2142, 0.6819, 0.6938], ["O", "4e", 0.2544, 0.194, 0.978], ["O", "4e", 0.2685, 0.2204, 0.7082], ["O", "4e", 0.2876, 0.0774, 0.6296], ["O", "4e", 0.3082, 0.5227, 0.2967], ["O", "4e", 0.319, 0.5639, 0.0853], ["O", "4e", 0.3134, 0.5158, 0.7976], ["O", "4e", 0.3525, 0.0879, 0.1526], ["O", "4e", 0.347, 0.686, 0.3112], ["O", "4e", 0.3636, 0.5709, 0.6148], ["O", "4e", 0.3943, 0.1673, 0.41]], "relaxed_in": "r²SCAN", "starting_structure": "a measured one from the Crystallography Open Database"}, "notes_on_the_results": {"notes": ["The run of CAM-B3LYP didn't finish."]}, "run_times": {"this_calculation": ["CAM-B3LYP single point, 2 runs (92 atoms, 4 k-points, spin-polarised): 43 to 45 min each on 32 vCPUs (Intel Xeon).", "The DFT code, double-range-separated hybrid single point with band energies, unfinished, 2 runs (92 atoms, 4 k-points, bands at 1 k-point, spin-polarised): 19 h each on 32 vCPUs (Intel Xeon).", "PBEsol+U single point, 2 runs (92 atoms, 4 k-points, spin-polarised): 31 to 57 s each on 16 vCPUs (Intel Xeon).", "PBEsol+U search for the lowest filling of the orbitals (92 atoms, 4 k-points, spin-polarised, light settings): 3.4 min on 16 vCPUs (Intel Xeon).", "Together these used 1248 vCPU-hours."]}}